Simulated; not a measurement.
{"formula": "Mn4SiO4(TeO3)Br2", "space_group": "P2_1/m", "property": "Bader charges", "method": {"name": "r²SCAN+U+rVV10 (U = 1.7 eV on Mn), with Bader's analysis of the density", "program": "our DFT code", "known_error": "In our tests on over 100 crystals, our DFT code's and VASP's mean charges of an element differed by 0.01 e in the median, and by about 0.3 e at most, in perchlorates, where our DFT code's match a calculation with all the electrons."}, "notes": ["Sites are numbered by element in the order of the structure's list, and are given only where an element's atoms differ by 0.05 e or more.", "A Bader charge is not an oxidation state: in a salt it's usually smaller, and in an alloy it also counts how the atoms share the space.", "Our own script averages the atoms' charges, and gives any maximum of the density on a bond between two like atoms of a non-metal or metalloid to those atoms.", "The values leave out spin–orbit coupling.", "The remaining notes are on the crystal's structure and ground state.", "In our tests on oxides of divalent Mn or Ni, the gap in r²SCAN with a U was mostly too narrow, by up to 1.8 eV.", "r²SCAN+U+rVV10 can choose the wrong magnetic order, or give one to a crystal that really has none."], "caution": "The crystal's structure or ground state is in some doubt; see the notes after the results.", "structure": {"cell": {"a": 5.546, "b": 6.452, "c": 12.788, "beta": 93.67}, "sites": [["Mn", "2e", 0.0407, 0.25, 0.3218], ["Mn", "2e", 0.1495, 0.25, 0.8338], ["Mn", "4f", 0.3565, 0.0047, 0.133], ["Si", "2e", 0.8448, 0.25, 0.061], ["O", "2e", 0.1206, 0.25, 0.1143], ["O", "2e", 0.4909, 0.25, 0.7642], ["O", "2e", 0.848, 0.25, 0.9323], ["O", "4f", 0.1048, 0.5475, 0.2726], ["O", "4f", 0.2934, 0.5363, 0.9091], ["Te", "2e", 0.7051, 0.25, 0.652], ["Br", "2e", 0.1545, 0.25, 0.5196], ["Br", "2e", 0.5764, 0.25, 0.3233]], "relaxed_in": "r²SCAN+U+rVV10 (U = 1.7 eV on Mn)", "starting_structure": "a measured one from the Crystallography Open Database"}, "values": {"mean_charges_e": {"Mn": 1.53, "Si": 3.3, "O": -1.47, "Te": 2.29, "Br": -0.69}, "charges_of_unlike_sites_e": {"Mn1": 1.45, "Mn2": 1.59, "Mn3": 1.53, "O1": -1.59, "O2": -1.33, "O3": -1.59, "O4": -1.31, "O5": -1.6, "Br1": -0.66, "Br2": -0.72}, "mean_basin_volumes_Å3": {"Mn": 10.8, "Si": 2.8, "O": 13.9, "Te": 19.7, "Br": 32.7}}, "ground_state": {"method": "r²SCAN+U+rVV10", "program": "our DFT code", "energy_above_hull_meV_per_atom": 0, "magnetic_order": "antiferromagnetic"}, "notes_on_the_results": {"notes": ["The remaining notes are on the crystal's structure and ground state.", "In its magnetic order, a distortion strains the crystal by up to 0.2% and shifts atoms by up to 0.02 Å, which is averaged out in the structure that is given."]}, "run_times": {"this_property": ["Our DFT code, r²SCAN+U+rVV10 single point with Bader charges (60 atoms, 48 k-points, spin-polarised): 4.3 min on 16 vCPUs (AMD EPYC)."]}}